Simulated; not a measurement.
{"material": "amorphous Be₂La₂O₅ on Si₃Ge", "family": "amorphous insulators on silicon, germanium and other cubic channels", "design": {"channel": "Si3Ge", "host": "La", "guest": "Be", "share": 0.5, "nitrogen": 0}, "what": "one periodic stack of amorphous Be₂La₂O₅ and Si₃Ge(001), with two interfaces", "formula": "Be28La28Ge24O86Si64", "method": "A stack is periodic, with two abrupt interfaces on Si₃Ge(001), and has no native oxide, interlayer, hydrogen or fixed charge. The insulator has just enough extra anions to take the electrons of the faces' cut bonds. The channel is an unstrained, ordered cell of eight atoms, and not a random alloy. The insulator was melted and quenched between the faces by the learned potential PET-MAD, with every mass set to 25 u, under restraints that keep the channel whole, its back bonds free of anions, the anions apart and the film unpolarised. Then r²SCAN relaxed it for up to about eight steps at one k-point, with the channel's inner planes held, and lined up the two sides by the potentials at their atoms. The insulator's edges are medians over 6 cells of the glass alone, which PET-MAD quenched and r²SCAN relaxed. They are from PBE0 with 1/ε∞ of exact exchange, in one snapshot of PET-MAD's zero-point and 300 K vibrations. The channel's edges are HSE06's at r²SCAN's lattice, with the valence edge raised as spin–orbit coupling raises r²SCAN's. The code is our DFT code, but for the channel's lattice and spin–orbit shift and the glass's ε∞, which are VASP's.", "check_against_measurements": {"summary": "This method failed its check, against internal photoemission from one group on 12 channels and photoemission from seven groups on silicon. Between channels, a change in the insulator's conduction edge over the channel's valence edge was 0.68 eV off (root mean square), where 0.5 was allowed and predicting no change gives 0.70. A change of insulator was 0.69 eV off for electrons, against 0.64, and 0.87 for holes, against 0.92. Without silica, both were about twice as far off as predicting no change. Against internal photoemission, the conduction edges of insulators other than silica lay 0.5 eV too low on silicon, on average, and 0.5 eV too high on germanium. Barriers for holes were 0.7 eV too high on average, and Al₂O₃'s and HfO₂'s on silicon 0.9 to 2.3 eV too high. Nine of the alloy channels weren't compared, SiGe among them. The channel's gap, which the barrier for electrons subtracts, is unchecked, as are the density, the permittivity and the bonds.", "properties": {}}, "caveats": ["The potential feels no long-range field, and it sets where the ions near the interface end up, and so the interface's dipole. Melting eight pairs again in r²SCAN moved their mean barriers by up to 0.7 eV, and the standard errors leave that out.", "A stack has a gap if r²SCAN gives it over 0.3 eV at its one k-point. The others are averaged in, and the mean is unsound if they are the majority.", "By our own rule, a cell is partly crystallised if its cations' strongest Bragg peak is over half a perfect crystal's. Glassy ones have 0.15 to 0.4 of it, and some lie between.", "The hybrid's gaps of these glasses can miss those of real films by about 2 eV either way. Silica's is 9.9 eV against a measured 8.9 (Afanas'ev and Stesmans, 2000)."], "against_photoemission": "This very pair wasn't compared. In the check's AlLaO₃ on Si, the insulator's conduction edge over the channel's valence edge is within 0.1 eV of one group's measured value, and the barrier for holes is 0.36 eV above what follows from that group's gap of the insulator. In the check's LaLuO₃ on Si, the insulator's conduction edge over the channel's valence edge is 0.12 eV below one group's measured value, and the barrier for holes is 0.21 eV above what follows from that group's gap of the insulator. In the check's LaScO₃ on Si, the insulator's conduction edge over the channel's valence edge is 0.18 eV below one group's measured value, and the barrier for holes is within 0.1 eV of what follows from that group's gap of the insulator. This design may miss by another amount.", "this_stack": {"electron_barrier_ev": 2.467, "hole_barrier_ev": 2.518, "r2scan_gap_at_one_k_point_ev": 1.157}, "mean_of_all_stacks": {"electron_barrier_ev": 2.441, "hole_barrier_ev": 2.543, "percent_with_a_gap": 100.0}, "partly_crystallised": false, "strongest_bragg_peak_of_the_cations": 0.162, "mean_atom_of_the_channel_faces": {"bonds_to_insulator_anions": 2.062, "bonds_to_insulator_cations": 0.0, "bonds_along_the_face": 0.0, "share_with_under_four_bonds": 0.0}, "largest_force_left_ev_angstrom": 0.042, "quench_ps": 13.8, "structure_from_learned_potential": {"lattice_angstrom": [[10.99, 0.0, 0.0], [0.0, 10.99, 0.0], [0.0, 0.0, 30.618]], "sites_fractional": [["Si", 0.9776, 0.9767, 0.4525], ["Si", 0.2772, 0.2601, 0.4494], ["Si", 0.0134, 0.5162, 0.4436], ["Si", 0.227, 0.7141, 0.4518], ["Si", 0.5187, 0.028, 0.4493], ["Si", 0.738, 0.2197, 0.4504], ["Si", 0.4763, 0.4722, 0.449], ["Si", 0.7746, 0.7692, 0.446], ["Ge", 0.1249, 0.3649, 0.4051], ["Si", 0.3811, 0.1274, 0.4028], ["Ge", 0.126, 0.8697, 0.4093], ["Si", 0.3736, 0.6195, 0.4051], ["Ge", 0.6284, 0.3693, 0.4077], ["Si", 0.878, 0.1181, 0.4046], ["Ge", 0.6213, 0.875, 0.4052], ["Si", 0.8772, 0.6289, 0.4016], ["Si", 0.9972, 0.2455, 0.3593], ["Ge", 0.2502, 0.9979, 0.361], ["Si", 0.0034, 0.7526, 0.3587], ["Ge", 0.2491, 0.4973, 0.3584], ["Si", 0.503, 0.2518, 0.3586], ["Ge", 0.7497, 0.9996, 0.3582], ["Si", 0.4966, 0.7472, 0.36], ["Ge", 0.7491, 0.4988, 0.3598], ["Si", 0.1236, 0.1264, 0.3141], ["Si", 0.3764, 0.3736, 0.3141], ["Si", 0.1236, 0.6264, 0.3141], ["Si", 0.3764, 0.8736, 0.3141], ["Si", 0.6236, 0.1264, 0.3141], ["Si", 0.8764, 0.3736, 0.3141], ["Si", 0.6236, 0.6264, 0.3141], ["Si", 0.8764, 0.8736, 0.3141], ["Si", 0.9986, 0.0014, 0.2702], ["Si", 0.2514, 0.2486, 0.2702], ["Si", 0.9986, 0.5014, 0.2702], ["Si", 0.2514, 0.7486, 0.2702], ["Si", 0.4986, 0.0014, 0.2702], ["Si", 0.7514, 0.2486, 0.2702], ["Si", 0.4986, 0.5014, 0.2702], ["Si", 0.7514, 0.7486, 0.2702], ["Ge", 0.1236, 0.3736, 0.2253], ["Si", 0.3764, 0.1264, 0.2253], ["Ge", 0.1236, 0.8736, 0.2253], ["Si", 0.3764, 0.6264, 0.2253], ["Ge", 0.6236, 0.3736, 0.2253], ["Si", 0.8764, 0.1264, 0.2253], ["Ge", 0.6236, 0.8736, 0.2253], ["Si", 0.8764, 0.6264, 0.2253], ["Si", 0.9986, 0.2486, 0.1795], ["Ge", 0.2514, 0.0014, 0.1795], ["Si", 0.9986, 0.7486, 0.1795], ["Ge", 0.2514, 0.5014, 0.1795], ["Si", 0.4986, 0.2486, 0.1795], ["Ge", 0.7514, 0.0014, 0.1795], ["Si", 0.4986, 0.7486, 0.1795], ["Ge", 0.7514, 0.5014, 0.1795], ["Si", 0.1236, 0.1264, 0.1346], ["Si", 0.3764, 0.3736, 0.1346], ["Si", 0.1236, 0.6264, 0.1346], ["Si", 0.3764, 0.8736, 0.1346], ["Si", 0.6236, 0.1264, 0.1346], ["Si", 0.8764, 0.3736, 0.1346], ["Si", 0.6236, 0.6264, 0.1346], ["Si", 0.8764, 0.8736, 0.1346], ["Si", 0.0009, 0.9996, 0.0903], ["Si", 0.2565, 0.2438, 0.0894], ["Si", 0.0044, 0.4995, 0.0903], ["Si", 0.2464, 0.7528, 0.093], ["Si", 0.4988, 0.0027, 0.0912], ["Si", 0.7451, 0.2552, 0.0896], ["Si", 0.4985, 0.5015, 0.0893], ["Si", 0.7529, 0.7518, 0.0892], ["Ge", 0.1278, 0.3699, 0.0437], ["Si", 0.4041, 0.1436, 0.0455], ["Ge", 0.1285, 0.8739, 0.0449], ["Si", 0.3736, 0.6364, 0.0497], ["Ge", 0.6143, 0.3758, 0.0396], ["Si", 0.8826, 0.1356, 0.0489], ["Ge", 0.6235, 0.8789, 0.0438], ["Si", 0.8945, 0.6382, 0.0463], ["Si", 0.9776, 0.2692, 0.9993], ["Ge", 0.2765, 0.0009, 0.0072], ["Si", 0.0362, 0.7325, 0.9955], ["Ge", 0.2476, 0.5198, 0.002], ["Si", 0.5542, 0.2561, 0.9757], ["Ge", 0.748, 0.0315, 0.0018], ["Si", 0.4715, 0.7702, 0.0027], ["Ge", 0.7763, 0.5016, 0.0039], ["La", 0.5986, 0.5942, 0.7646], ["La", 0.0755, 0.3976, 0.6961], ["O", 0.758, 0.5211, 0.8384], ["O", 0.1399, 0.8544, 0.7154], ["Be", 0.4632, 0.9748, 0.7375], ["La", 0.0191, 0.2522, 0.5126], ["O", 0.5198, 0.5278, 0.4952], ["O", 0.953, 0.156, 0.5774], ["O", 0.5153, 0.3535, 0.5619], ["Be", 0.0831, 0.5397, 0.5194], ["O", 0.4344, 0.1991, 0.9533], ["La", 0.961, 0.5874, 0.7774], ["O", 0.4797, 0.5365, 0.6239], ["O", 0.6104, 0.975, 0.832], ["O", 0.1531, 0.1544, 0.8704], ["O", 0.1096, 0.5566, 0.6341], ["La", 0.7996, 0.8925, 0.7987], ["Be", 0.0343, 0.6524, 0.6596], ["La", 0.212, 0.0778, 0.7066], ["O", 0.1538, 0.5013, 0.7619], ["O", 0.0126, 0.0345, 0.499], ["O", 0.665, 0.7415, 0.619], ["O", 0.3958, 0.9248, 0.6962], ["Be", 0.3176, 0.4954, 0.9014], ["Be", 0.5375, 0.9123, 0.7955], ["O", 0.4607, 0.9756, 0.4935], ["Be", 0.7335, 0.3805, 0.7354], ["La", 0.2403, 0.2518, 0.9267], ["O", 0.0306, 0.6225, 0.5559], ["O", 0.2337, 0.2057, 0.4961], ["O", 0.6083, 0.3341, 0.9328], ["O", 0.9823, 0.3545, 0.8604], ["O", 0.659, 0.1478, 0.9748], ["La", 0.294, 0.0322, 0.8335], ["La", 0.397, 0.1749, 0.5544], ["La", 0.3034, 0.7453, 0.7347], ["La", 0.8202, 0.3707, 0.9058], ["O", 0.1124, 0.999, 0.7842], ["O", 0.2582, 0.2869, 0.6859], ["La", 0.7363, 0.0999, 0.5565], ["La", 0.6292, 0.1644, 0.7835], ["La", 0.7164, 0.4094, 0.6362], ["Be", 0.2655, 0.5038, 0.7929], ["La", 0.9798, 0.1943, 0.8069], ["La", 0.8007, 0.7402, 0.687], ["O", 0.8037, 0.2479, 0.4967], ["O", 0.9239, 0.8998, 0.7215], ["O", 0.5866, 0.5499, 0.8992], ["O", 0.938, 0.9961, 0.8468], ["Be", 0.0529, 0.9166, 0.8256], ["O", 0.8255, 0.9784, 0.9546], ["O", 0.3894, 0.9921, 0.8976], ["Be", 0.0287, 0.8824, 0.6827], ["La", 0.5799, 0.0946, 0.8935], ["O", 0.3494, 0.3899, 0.7963], ["O", 0.3693, 0.6397, 0.8936], ["O", 0.6247, 0.3894, 0.7777], ["La", 0.8193, 0.675, 0.5589], ["La", 0.0317, 0.9466, 0.5876], ["O", 0.5284, 0.6866, 0.9643], ["O", 0.544, 0.6792, 0.831], ["O", 0.7144, 0.7139, 0.4895], ["La", 0.3983, 0.893, 0.6219], ["O", 0.7101, 0.4995, 0.7046], ["O", 0.1165, 0.6147, 0.4635], ["O", 0.5817, 0.9097, 0.9323], ["O", 0.2212, 0.8681, 0.5848], ["O", 0.4463, 0.1276, 0.7346], ["Be", 0.0081, 0.519, 0.5981], ["Be", 0.3287, 0.2583, 0.6415], ["O", 0.196, 0.0574, 0.9623], ["O", 0.0085, 0.8004, 0.7961], ["O", 0.0494, 0.3684, 0.5834], ["O", 0.4534, 0.1943, 0.837], ["Be", 0.046, 0.8865, 0.7549], ["O", 0.3782, 0.8723, 0.9784], ["O", 0.7894, 0.5609, 0.9502], ["Be", 0.5624, 0.6423, 0.5967], ["O", 0.6457, 0.5544, 0.566], ["O", 0.0512, 0.0142, 0.6587], ["O", 0.9756, 0.6093, 0.7028], ["O", 0.8226, 0.0932, 0.7705], ["O", 0.7434, 0.2706, 0.8433], ["La", 0.8726, 0.1127, 0.6946], ["O", 0.2026, 0.478, 0.5358], ["Be", 0.4473, 0.398, 0.6077], ["O", 0.3121, 0.6325, 0.8078], ["O", 0.4083, 0.3927, 0.8823], ["La", 0.7416, 0.7774, 0.9421], ["Be", 0.8446, 0.6166, 0.8608], ["La", 0.4308, 0.3483, 0.7262], ["Be", 0.9731, 0.2677, 0.6081], ["Be", 0.7194, 0.8747, 0.6143], ["O", 0.2876, 0.7414, 0.4983], ["O", 0.9934, 0.7884, 0.9486], ["O", 0.0117, 0.2269, 0.9502], ["O", 0.7268, 0.9536, 0.6553], ["O", 0.7137, 0.205, 0.6163], ["O", 0.9817, 0.5917, 0.8641], ["O", 0.8716, 0.37, 0.9891], ["O", 0.1436, 0.8881, 0.8657], ["La", 0.5713, 0.112, 0.661], ["Be", 0.5328, 0.4217, 0.9037], ["O", 0.9917, 0.7827, 0.6451], ["O", 0.8071, 0.8981, 0.5744], ["O", 0.872, 0.5371, 0.6128], ["O", 0.3201, 0.4633, 0.9549], ["O", 0.7755, 0.7031, 0.7612], ["La", 0.2476, 0.6564, 0.5812], ["Be", 0.4183, 0.5988, 0.6638], ["O", 0.8507, 0.3862, 0.7694], ["O", 0.4344, 0.5671, 0.7131], ["O", 0.8742, 0.8712, 0.4622], ["O", 0.3316, 0.7048, 0.6549], ["Be", 0.4439, 0.9173, 0.9334], ["Be", 0.0563, 0.4655, 0.8682], ["Be", 0.7509, 0.3902, 0.8106], ["O", 0.0473, 0.2043, 0.7311], ["O", 0.4751, 0.3062, 0.6483], ["Be", 0.4891, 0.6296, 0.921], ["O", 0.1837, 0.4826, 0.8847], ["O", 0.6028, 0.9359, 0.7505], ["O", 0.3794, 0.3639, 0.4604], ["O", 0.4629, 0.729, 0.5713], ["Be", 0.6491, 0.6219, 0.86], ["O", 0.7628, 0.7245, 0.8705], ["O", 0.1388, 0.6315, 0.9782], ["Be", 0.1887, 0.3944, 0.575], ["La", 0.5002, 0.7593, 0.5019], ["La", 0.1506, 0.7014, 0.8945], ["O", 0.5414, 0.0407, 0.5832], ["Be", 0.4102, 0.6525, 0.8425], ["O", 0.9762, 0.465, 0.4918], ["Be", 0.5628, 0.4696, 0.5398], ["La", 0.0202, 0.0154, 0.9168], ["O", 0.4016, 0.9024, 0.7822], ["O", 0.9272, 0.2956, 0.6535], ["Be", 0.4052, 0.3264, 0.8365], ["O", 0.3336, 0.1153, 0.6278], ["O", 0.6883, 0.2533, 0.7097], ["O", 0.6283, 0.1226, 0.4661], ["O", 0.2997, 0.3443, 0.5991]]}, "structure_after_r2scan": {"lattice_angstrom": [[10.99, 0.0, 0.0], [0.0, 10.99, 0.0], [0.0, 0.0, 30.618]], "sites_fractional": [["Si", 0.9734, 0.9767, 0.4522], ["Si", 0.2722, 0.2611, 0.4489], ["Si", 0.0106, 0.5171, 0.4429], ["Si", 0.2247, 0.7134, 0.4507], ["Si", 0.516, 0.0279, 0.4481], ["Si", 0.7345, 0.2198, 0.4499], ["Si", 0.4713, 0.4718, 0.4485], ["Si", 0.7704, 0.7698, 0.4453], ["Ge", 0.1211, 0.3653, 0.4049], ["Si", 0.3779, 0.1286, 0.4027], ["Ge", 0.1242, 0.871, 0.4097], ["Si", 0.3714, 0.6193, 0.4044], ["Ge", 0.6259, 0.3706, 0.4079], ["Si", 0.8756, 0.1193, 0.4046], ["Ge", 0.6189, 0.8753, 0.4044], ["Si", 0.8742, 0.6296, 0.4012], ["Si", 0.9958, 0.2446, 0.3588], ["Ge", 0.2492, 0.9977, 0.3606], ["Si", 0.0028, 0.7526, 0.3587], ["Ge", 0.2475, 0.496, 0.3581], ["Si", 0.5018, 0.2513, 0.3585], ["Ge", 0.749, 0.9993, 0.3579], ["Si", 0.4957, 0.7463, 0.3594], ["Ge", 0.7481, 0.4983, 0.3593], ["Si", 0.1236, 0.1264, 0.3141], ["Si", 0.3764, 0.3736, 0.3141], ["Si", 0.1236, 0.6264, 0.3141], ["Si", 0.3764, 0.8736, 0.3141], ["Si", 0.6236, 0.1264, 0.3141], ["Si", 0.8764, 0.3736, 0.3141], ["Si", 0.6236, 0.6264, 0.3141], ["Si", 0.8764, 0.8736, 0.3141], ["Si", 0.9986, 0.0014, 0.2702], ["Si", 0.2514, 0.2486, 0.2702], ["Si", 0.9986, 0.5014, 0.2702], ["Si", 0.2514, 0.7486, 0.2702], ["Si", 0.4986, 0.0014, 0.2702], ["Si", 0.7514, 0.2486, 0.2702], ["Si", 0.4986, 0.5014, 0.2702], ["Si", 0.7514, 0.7486, 0.2702], ["Ge", 0.1236, 0.3736, 0.2253], ["Si", 0.3764, 0.1264, 0.2253], ["Ge", 0.1236, 0.8736, 0.2253], ["Si", 0.3764, 0.6264, 0.2253], ["Ge", 0.6236, 0.3736, 0.2253], ["Si", 0.8764, 0.1264, 0.2253], ["Ge", 0.6236, 0.8736, 0.2253], ["Si", 0.8764, 0.6264, 0.2253], ["Si", 0.9986, 0.2486, 0.1795], ["Ge", 0.2514, 0.0014, 0.1795], ["Si", 0.9986, 0.7486, 0.1795], ["Ge", 0.2514, 0.5014, 0.1795], ["Si", 0.4986, 0.2486, 0.1795], ["Ge", 0.7514, 0.0014, 0.1795], ["Si", 0.4986, 0.7486, 0.1795], ["Ge", 0.7514, 0.5014, 0.1795], ["Si", 0.1236, 0.1264, 0.1346], ["Si", 0.3764, 0.3736, 0.1346], ["Si", 0.1236, 0.6264, 0.1346], ["Si", 0.3764, 0.8736, 0.1346], ["Si", 0.6236, 0.1264, 0.1346], ["Si", 0.8764, 0.3736, 0.1346], ["Si", 0.6236, 0.6264, 0.1346], ["Si", 0.8764, 0.8736, 0.1346], ["Si", 0.9993, 0.0006, 0.0908], ["Si", 0.2557, 0.2443, 0.0896], ["Si", 0.0045, 0.4992, 0.0904], ["Si", 0.2454, 0.7533, 0.0933], ["Si", 0.4978, 0.003, 0.0916], ["Si", 0.7437, 0.2565, 0.0896], ["Si", 0.4977, 0.5017, 0.0897], ["Si", 0.7521, 0.7528, 0.0894], ["Ge", 0.1277, 0.37, 0.043], ["Si", 0.4032, 0.1444, 0.0461], ["Ge", 0.1273, 0.8766, 0.0458], ["Si", 0.3734, 0.6371, 0.0503], ["Ge", 0.6141, 0.3794, 0.0396], ["Si", 0.8803, 0.1355, 0.0492], ["Ge", 0.6231, 0.8803, 0.0438], ["Si", 0.894, 0.6393, 0.0472], ["Si", 0.9731, 0.2706, 0.9998], ["Ge", 0.2737, 0.0048, 0.0085], ["Si", 0.0342, 0.7346, 0.9977], ["Ge", 0.2474, 0.5226, 0.0025], ["Si", 0.5499, 0.2582, 0.9777], ["Ge", 0.7447, 0.0335, 0.0019], ["Si", 0.4695, 0.7731, 0.0032], ["Ge", 0.7759, 0.5045, 0.0049], ["La", 0.5897, 0.5934, 0.7645], ["La", 0.0651, 0.3971, 0.6959], ["O", 0.7514, 0.5222, 0.8386], ["O", 0.1332, 0.8551, 0.7161], ["Be", 0.4531, 0.9783, 0.7374], ["La", 0.013, 0.2508, 0.5127], ["O", 0.5137, 0.5282, 0.4948], ["O", 0.9451, 0.1541, 0.5775], ["O", 0.5066, 0.3538, 0.5612], ["Be", 0.0725, 0.5349, 0.5202], ["O", 0.4279, 0.205, 0.9552], ["La", 0.9521, 0.5863, 0.778], ["O", 0.4698, 0.5356, 0.623], ["O", 0.6025, 0.9773, 0.8322], ["O", 0.1479, 0.1528, 0.8713], ["O", 0.1027, 0.5553, 0.634], ["La", 0.793, 0.893, 0.7991], ["Be", 0.0284, 0.6514, 0.6598], ["La", 0.2044, 0.078, 0.7066], ["O", 0.1438, 0.5012, 0.7627], ["O", 0.0075, 0.0334, 0.4992], ["O", 0.6569, 0.7383, 0.6196], ["O", 0.3911, 0.9264, 0.6952], ["Be", 0.3124, 0.4974, 0.9009], ["Be", 0.5312, 0.9172, 0.7948], ["O", 0.4574, 0.9777, 0.4928], ["Be", 0.7242, 0.3801, 0.7358], ["La", 0.2346, 0.2561, 0.9265], ["O", 0.0218, 0.6201, 0.556], ["O", 0.2274, 0.205, 0.4954], ["O", 0.6028, 0.3358, 0.934], ["O", 0.9768, 0.3541, 0.8604], ["O", 0.6543, 0.1495, 0.9758], ["La", 0.2882, 0.0285, 0.8347], ["La", 0.3911, 0.1755, 0.5536], ["La", 0.2978, 0.7458, 0.7336], ["La", 0.8147, 0.3735, 0.9062], ["O", 0.1061, 0.9977, 0.7857], ["O", 0.2484, 0.2878, 0.685], ["La", 0.7289, 0.0965, 0.5563], ["La", 0.6208, 0.1661, 0.7838], ["La", 0.706, 0.4086, 0.6363], ["Be", 0.2585, 0.5041, 0.7922], ["La", 0.9753, 0.1923, 0.8076], ["La", 0.7945, 0.737, 0.6865], ["O", 0.7983, 0.2482, 0.4967], ["O", 0.9176, 0.8997, 0.7226], ["O", 0.5803, 0.5515, 0.8997], ["O", 0.9319, 0.9936, 0.8484], ["Be", 0.046, 0.9147, 0.8269], ["O", 0.8209, 0.981, 0.9546], ["O", 0.3832, 0.9951, 0.8996], ["Be", 0.0216, 0.8824, 0.6834], ["La", 0.5707, 0.0997, 0.8943], ["O", 0.3406, 0.3889, 0.7961], ["O", 0.3623, 0.6414, 0.8927], ["O", 0.6172, 0.3898, 0.7782], ["La", 0.8113, 0.6716, 0.5586], ["La", 0.0218, 0.9439, 0.5881], ["O", 0.5217, 0.6905, 0.9637], ["O", 0.5386, 0.6791, 0.831], ["O", 0.7095, 0.714, 0.4888], ["La", 0.387, 0.8945, 0.6207], ["O", 0.7028, 0.4983, 0.7047], ["O", 0.1135, 0.6155, 0.4616], ["O", 0.5775, 0.9151, 0.9343], ["O", 0.2096, 0.8626, 0.5841], ["O", 0.4309, 0.1291, 0.7353], ["Be", 0.0001, 0.5184, 0.5987], ["Be", 0.3188, 0.258, 0.6407], ["O", 0.1916, 0.0628, 0.9643], ["O", 0.0019, 0.7988, 0.7971], ["O", 0.0405, 0.3668, 0.584], ["O", 0.443, 0.1948, 0.8378], ["Be", 0.0402, 0.8854, 0.7559], ["O", 0.3747, 0.8757, 0.9801], ["O", 0.7854, 0.5634, 0.9511], ["Be", 0.555, 0.6418, 0.5964], ["O", 0.6381, 0.5531, 0.5659], ["O", 0.0433, 0.0132, 0.6591], ["O", 0.97, 0.6084, 0.7032], ["O", 0.8154, 0.0945, 0.7719], ["O", 0.7323, 0.2727, 0.8451], ["La", 0.8652, 0.1113, 0.6955], ["O", 0.1917, 0.4728, 0.5348], ["Be", 0.4376, 0.3972, 0.6068], ["O", 0.3094, 0.6318, 0.8061], ["O", 0.4035, 0.3952, 0.882], ["La", 0.7362, 0.7797, 0.9413], ["Be", 0.8383, 0.6166, 0.8611], ["La", 0.4207, 0.3474, 0.7252], ["Be", 0.9645, 0.2658, 0.6083], ["Be", 0.7107, 0.8712, 0.6141], ["O", 0.2836, 0.74, 0.4977], ["O", 0.99, 0.7916, 0.9511], ["O", 0.006, 0.2277, 0.9506], ["O", 0.7202, 0.9524, 0.6545], ["O", 0.7054, 0.2047, 0.6156], ["O", 0.9745, 0.5899, 0.8657], ["O", 0.8668, 0.3705, 0.9899], ["O", 0.1377, 0.8851, 0.8669], ["La", 0.563, 0.1107, 0.6609], ["Be", 0.5275, 0.4225, 0.9044], ["O", 0.9852, 0.7819, 0.646], ["O", 0.7985, 0.8931, 0.574], ["O", 0.8647, 0.537, 0.614], ["O", 0.3182, 0.4701, 0.9545], ["O", 0.7657, 0.7044, 0.7608], ["La", 0.2422, 0.6522, 0.5801], ["Be", 0.4093, 0.5984, 0.6628], ["O", 0.8414, 0.3849, 0.7698], ["O", 0.4269, 0.5676, 0.7119], ["O", 0.8693, 0.872, 0.462], ["O", 0.3234, 0.705, 0.654], ["Be", 0.4397, 0.9206, 0.9351], ["Be", 0.0504, 0.4652, 0.8684], ["Be", 0.7425, 0.3904, 0.8112], ["O", 0.0405, 0.203, 0.7318], ["O", 0.4658, 0.3045, 0.6474], ["Be", 0.4815, 0.631, 0.9208], ["O", 0.1774, 0.4812, 0.8857], ["O", 0.5947, 0.9465, 0.7501], ["O", 0.3749, 0.3637, 0.4607], ["O", 0.4569, 0.7291, 0.571], ["Be", 0.6427, 0.6217, 0.86], ["O", 0.7572, 0.7254, 0.8702], ["O", 0.1373, 0.6349, 0.98], ["Be", 0.1793, 0.3921, 0.5749], ["La", 0.4953, 0.7617, 0.5017], ["La", 0.1422, 0.7001, 0.8963], ["O", 0.5337, 0.0382, 0.5827], ["Be", 0.4039, 0.6535, 0.8418], ["O", 0.9699, 0.4656, 0.4908], ["Be", 0.5553, 0.4696, 0.5391], ["La", 0.0168, 0.0159, 0.9181], ["O", 0.3952, 0.9028, 0.7817], ["O", 0.9184, 0.2935, 0.6539], ["Be", 0.3972, 0.3279, 0.8364], ["O", 0.3217, 0.1156, 0.6264], ["O", 0.677, 0.2529, 0.7099], ["O", 0.6265, 0.1211, 0.4653], ["O", 0.2918, 0.3456, 0.5988]]}, "definitions": "The barrier for holes is the channel's valence edge less the insulator's, and that for electrons is the insulator's conduction edge less the channel's. By our own rule, the glass's valence edge passes over one filled level for every 20 anions, which in oxides usually puts it 0.2 to 0.7 eV under the highest, and with nitrogen can put it further. Its conduction edge passes over up to as many empty levels that are spread over fewer than ten atoms.", "run_times": ["r²SCAN and HSE06 on the channel's crystal in our DFT code (8 atoms): 120 s on 16 vCPUs (Intel Xeon).", "melt, quench and vibrations of the glass with PET-MAD, 6 runs (108 atoms): 2,300 to 4,019 s each on 4 vCPUs (AMD EPYC).", "r²SCAN relaxation of the glass in our DFT code, 6 runs (108 atoms): 173 to 615 s each on 16 vCPUs (AMD EPYC, Intel Xeon).", "levels of the glass in our DFT code, once with HSE06 and twice with dielectric-dependent PBE0, 6 runs (108 atoms): 226 to 389 s each on 16 vCPUs (AMD EPYC, Intel Xeon).", "melt and quench of the insulator on the channel with PET-MAD, 10 runs (230 atoms): 471 to 2,095 s each on 16 vCPUs (AMD EPYC, Intel Xeon).", "r²SCAN relaxation of the stack in our DFT code, 10 runs (230 atoms): 203 to 580 s each on 16 vCPUs (Intel Xeon)."]}